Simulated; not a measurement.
{"material": "amorphous SiO₂/largely crystalline HfO₂ with an oxide layer of 50% Gd and 50% Sm, at 3.6×10¹⁴ cations/cm²", "family": "thinner and thicker dipole layers between amorphous silica and largely crystalline hafnia", "design": {"dopant": "Sm", "codopant": "Gd", "share": 50, "cations": 4}, "added_cations_1e14_per_cm2": {"Gd": 1.81, "Sm": 1.81}, "method": "Learned potentials made this structure. NEP89 quenched the two films, and PET-MAD relaxed them, and then, with every mass set to 25 u, melted the middle of the stack at 5000 K, held it at 3200 K for 4.5 ps, cooled it to 1400 K in 9 ps and then to 100 K, and relaxed it. r²SCAN in VASP at 420 eV (PAW, Γ point, dipole correction) then relaxed it for up to 12 steps, towards 0.12 eV/Å. Atoms tagged 0 stayed where the potentials put them, and those tagged 2 moved as one body. A threshold shift is the vacuum step of a blank, which is the same stack with a layer of HfO₂, less this stack's. The learned potential is poor for open 4f shells, so it melted Y in place of Gd, and only the DFT relaxation tells the two apart. There Gd is trivalent, with its 4f electrons held in the core, so their levels are left out of the gap. The learned potential is poor for open 4f shells, so it melted Y in place of Sm, and only the DFT relaxation tells the two apart. There Sm is trivalent, with its 4f electrons held in the core, so their levels are left out of the gap. Our DFT code has no PAW file of Eu, Gd or Yb with 4f in the core, so VASP calculated these cells. The undoped ones are our DFT code's. The blank's layer has as many cations as this one. What HSE06 adds to the blank is taken from a blank with eight. No cell was tested for whether bonds still join the silica to the hafnia.", "check_against_measurements": "At this dose the method failed its check. With La, Al and Y, mean shifts from the blank were 0.165 V off, where predicting no shift gives 0.166, though the three came out in the measured order. From the stack with no layer, which wasn't the check's zero, they were 0.05 V off. The measured values were interpolated or scaled from other doses, and the other elements and quantities are unchecked at this one. Measured with Gd alone, in other stacks: about −0.35 V from a cap of unknown dose, though +0.11 V without the gate's silicon overlayer (Caraveo-Frescas et al., Applied Physics Letters, 2012). No measured shift was compared for Sm.", "limits": "There is no silicon channel, gate metal or fixed charge, and the layer was put at the interface by hand. The potentials have no explicit long-range electrostatics. PET-MAD's energies favour large dipoles more than r²SCAN's do, so it probably exaggerates differences between layers. The slab's free faces can set its gap. The melt's height is fixed by an assumed volume for each oxide, which the added thickness mostly repeats.", "note": "This is one small glass. Its step scatters from glass to glass by 0.6 to 1.2 V, depending on the layer, so only the mean of many is a prediction. A state's shares are of its weight inside VASP's PAW spheres, and another division would give other shares.", "caution": "Some of these results are doubtful; see the notes after them.", "zero_of_the_shifts": "The blank only adds HfO₂ to HfO₂, which should shift nothing, yet its vacuum step lies 0.21 ± 0.05 V from that of the stack with no layer, for an unknown cause. So the zero of these shifts is unsure by about that much, and those from the blank were mostly more negative than the measured ones.", "threshold_shift_of_all_cells_V": {"mean": -0.301, "standard_error": 0.076, "cells": 128, "mean_from_the_stack_with_no_layer": -0.088}, "r2SCAN": {"vacuum_step_hafnia_less_silica_eV": -2.464, "slab_gap_eV": 3.045, "highest_filled_state_shares": {"O": 0.98, "Si": 0.01, "Hf": 0.0, "Sm": 0.0, "Gd": 0.01}, "lowest_empty_state_shares": {"O": 0.18, "Si": 0.0, "Hf": 0.74, "Sm": 0.08, "Gd": 0.0}, "threshold_shift_V": 0.932, "largest_force_left_eV_per_angstrom": 0.113, "dopants": {"Gd": {"effective_coordination_number": 5.35, "oxygen_bond_angstrom": 2.271, "share_of_its_oxygens_on_Si": 0.6, "share_of_its_oxygens_on_Hf": 0.5}, "Sm": {"effective_coordination_number": 5.67, "oxygen_bond_angstrom": 2.312, "share_of_its_oxygens_on_Si": 0.45, "share_of_its_oxygens_on_Hf": 0.64}}, "Si_O_Si_bridges": 43, "oxygens_on_one_Si": 10, "O_O_bonds": 0}, "structure_from_the_learned_potentials": {"cell_angstrom": [10.5, 10.5, 28.0], "elements": "O O O O O O Si O Si Si Si O O O O O Si Si Si O O O O O O Si Si Si O O O Si O O O O Si O O O O Si O O O O Si Si O O Si Si O O Si O O O O O Si Si Si Si O O O Si O O O Si O O Hf O O Hf Hf Hf O O O Hf O O O O Hf O O O Hf O O Hf O O O O Hf O Hf O O Hf O O O O O O Hf Hf Hf O Hf Hf O O O Hf Hf O Hf O O O Hf O Hf O O O O O O O O Hf Hf O O Hf Sm O O O Sm Gd O O Gd O", "tags": "0100011001001011101011011001110111101000011011110111000011000001101010102222111211211221221221212221112212222111221111111222111212112121212222111111111111", "positions_angstrom": [[2.609, 7.785, 8.277], [8.407, 8.957, 12.795], [5.663, 5.964, 8.494], [4.306, 8.141, 6.328], [8.296, 1.01, 6.165], [3.624, 0.667, 12.506], [8.723, 2.524, 14.364], [8.242, 5.737, 7.489], [5.286, 4.387, 8.427], [7.636, 5.537, 14.008], [10.488, 8.053, 6.442], [6.395, 3.799, 7.418], [6.52, 6.264, 13.088], [2.153, 3.563, 5.708], [5.417, 3.773, 9.916], [1.181, 9.743, 9.538], [2.009, 4.489, 11.898], [8.825, 5.439, 6.002], [1.27, 8.194, 9.083], [3.838, 4.085, 7.765], [5.073, 1.203, 10.212], [2.809, 5.929, 11.98], [0.274, 1.742, 5.998], [7.733, 1.294, 14.923], [5.269, 10.299, 17.116], [6.728, 1.001, 6.495], [0.624, 3.317, 6.243], [3.93, 2.198, 13.023], [7.696, 6.896, 9.778], [9.744, 0.726, 10.769], [6.477, 1.127, 8.123], [5.865, 0.128, 9.277], [1.579, 4.324, 10.332], [6.819, 9.761, 10.188], [7.438, 2.284, 10.862], [6.797, 8.0, 7.512], [0.673, 3.338, 9.406], [1.538, 8.068, 5.924], [9.853, 0.628, 8.193], [2.889, 5.972, 6.253], [6.051, 10.086, 6.071], [1.998, 7.332, 11.886], [1.285, 1.833, 9.482], [4.785, 4.361, 5.348], [5.337, 2.68, 12.358], [2.81, 3.208, 12.407], [5.828, 2.493, 10.821], [0.272, 0.564, 9.511], [9.567, 6.902, 5.704], [9.755, 3.266, 10.258], [3.892, 9.671, 13.024], [0.108, 5.958, 13.735], [9.976, 4.324, 5.673], [4.895, 9.647, 8.393], [7.15, 6.618, 8.306], [6.222, 2.207, 5.511], [0.868, 7.3, 13.096], [1.248, 7.385, 10.478], [7.487, 4.775, 5.239], [0.604, 3.731, 7.797], [3.409, 4.463, 6.231], [5.507, 8.925, 7.074], [6.265, 3.812, 5.798], [9.004, 2.128, 11.177], [2.795, 8.662, 12.307], [0.049, 7.833, 8.094], [0.754, 4.692, 12.949], [2.859, 7.511, 6.693], [0.384, 6.226, 15.294], [9.984, 9.557, 6.093], [7.118, 2.359, 17.902], [9.77, 0.587, 6.586], [8.886, 3.63, 20.747], [1.893, 8.881, 20.754], [7.137, 10.294, 21.232], [3.637, 1.235, 22.761], [0.133, 4.738, 19.1], [5.314, 3.553, 18.58], [1.952, 3.561, 18.615], [5.388, 2.382, 22.335], [3.932, 2.182, 14.625], [3.516, 9.654, 14.639], [3.642, 8.926, 22.712], [0.1, 0.794, 16.691], [3.62, 7.558, 18.724], [1.89, 6.159, 20.944], [7.139, 6.485, 22.756], [3.586, 6.894, 15.294], [7.138, 5.044, 21.23], [1.889, 3.631, 20.749], [8.925, 4.836, 17.202], [5.391, 3.628, 20.748], [3.638, 10.294, 21.235], [5.336, 4.925, 17.194], [8.888, 8.879, 20.75], [7.195, 6.192, 17.472], [0.14, 6.485, 22.758], [5.387, 0.907, 20.946], [7.139, 1.236, 22.756], [9.167, 2.152, 12.827], [0.124, 6.183, 17.416], [10.489, 9.858, 15.059], [8.887, 2.382, 22.332], [3.64, 3.676, 22.706], [3.656, 4.724, 19.156], [1.891, 7.63, 22.336], [1.889, 0.908, 20.946], [0.138, 1.236, 22.759], [3.64, 6.483, 22.757], [3.607, 10.022, 19.155], [7.216, 6.197, 15.433], [1.942, 4.953, 17.224], [0.138, 10.296, 21.234], [3.639, 5.044, 21.23], [8.959, 8.722, 18.674], [9.052, 6.043, 13.386], [7.094, 0.496, 16.991], [3.646, 6.262, 17.177], [0.206, 2.362, 18.081], [0.177, 10.075, 19.08], [3.625, 2.457, 17.942], [5.389, 7.631, 22.332], [1.889, 2.382, 22.334], [0.138, 8.927, 22.71], [5.32, 8.796, 18.638], [5.508, 7.464, 17.044], [7.15, 7.593, 18.948], [8.888, 0.906, 20.944], [1.886, 8.909, 18.668], [5.387, 8.879, 20.747], [8.597, 9.913, 14.371], [7.153, 4.708, 19.088], [5.389, 6.156, 20.942], [8.974, 10.334, 17.21], [7.136, 8.927, 22.706], [1.85, 10.353, 16.946], [7.139, 3.678, 22.708], [9.993, 2.259, 15.378], [0.136, 3.678, 22.705], [0.138, 5.046, 21.231], [8.889, 7.631, 22.335], [8.889, 6.158, 20.944], [0.161, 7.532, 18.971], [8.916, 3.496, 18.593], [1.74, 8.313, 15.041], [7.16, 9.304, 15.541], [7.117, 10.121, 18.947], [7.92, 3.933, 14.322], [3.647, 0.878, 16.247], [7.038, 8.051, 11.42], [8.94, 7.382, 17.148], [1.727, 7.596, 17.064], [5.616, 7.696, 14.75], [5.319, 8.948, 12.868]]}, "structure_after_r2SCAN": {"cell_angstrom": [10.5, 10.5, 28.0], "elements": "O O O O O O Si O Si Si Si O O O O O Si Si Si O O O O O O Si Si Si O O O Si O O O O Si O O O O Si O O O O Si Si O O Si Si O O Si O O O O O Si Si Si Si O O O Si O O O Si O O Hf O O Hf Hf Hf O O O Hf O O O O Hf O O O Hf O O Hf O O O O Hf O Hf O O Hf O O O O O O Hf Hf Hf O Hf Hf O O O Hf Hf O Hf O O O Hf O Hf O O O O O O O O Hf Hf O O Hf Sm O O O Sm Gd O O Gd O", "tags": "0100011001001011101011011001110111101000011011110111000011000001101010102222111211211221221221212221112212222111221111111222111212112121212222111111111111", "positions_angstrom": [[2.609, 7.785, 8.277], [8.461, 8.991, 12.759], [5.663, 5.964, 8.494], [4.306, 8.141, 6.328], [8.296, 1.01, 6.165], [3.515, 0.782, 12.419], [8.536, 2.618, 14.35], [8.242, 5.737, 7.489], [5.286, 4.387, 8.427], [7.567, 5.641, 13.848], [10.488, 8.053, 6.442], [6.395, 3.799, 7.418], [6.434, 6.359, 12.954], [2.153, 3.563, 5.708], [5.426, 3.771, 9.911], [1.218, 9.774, 9.497], [1.99, 4.584, 11.811], [8.825, 5.439, 6.002], [1.27, 8.221, 9.054], [3.838, 4.085, 7.765], [5.082, 1.184, 10.215], [2.805, 6.011, 11.927], [0.274, 1.742, 5.998], [7.452, 1.488, 14.886], [5.294, 10.359, 16.951], [6.728, 1.001, 6.495], [0.624, 3.317, 6.243], [3.887, 2.301, 12.936], [7.75, 6.863, 9.756], [9.773, 0.712, 10.779], [6.477, 1.127, 8.123], [5.874, 0.13, 9.258], [1.551, 4.415, 10.257], [6.903, 9.799, 10.113], [7.443, 2.267, 10.843], [6.797, 8.0, 7.512], [0.661, 3.363, 9.4], [1.538, 8.068, 5.924], [9.853, 0.628, 8.193], [2.889, 5.972, 6.253], [6.051, 10.086, 6.071], [1.978, 7.402, 11.828], [1.286, 1.862, 9.498], [4.785, 4.361, 5.348], [5.341, 2.695, 12.328], [2.807, 3.305, 12.274], [5.837, 2.488, 10.798], [0.29, 0.58, 9.497], [9.567, 6.902, 5.704], [9.77, 3.254, 10.316], [3.889, 9.791, 12.887], [0.041, 6.028, 13.605], [9.976, 4.324, 5.673], [4.895, 9.647, 8.393], [7.15, 6.618, 8.306], [6.222, 2.207, 5.511], [0.809, 7.363, 12.986], [1.21, 7.424, 10.443], [7.487, 4.775, 5.239], [0.604, 3.731, 7.797], [3.409, 4.463, 6.231], [5.507, 8.925, 7.074], [6.265, 3.812, 5.798], [8.997, 2.091, 11.181], [2.754, 8.738, 12.287], [0.049, 7.833, 8.094], [0.727, 4.76, 12.856], [2.859, 7.511, 6.693], [0.286, 6.295, 15.166], [9.984, 9.557, 6.093], [7.096, 2.509, 17.769], [9.77, 0.587, 6.586], [8.868, 3.802, 20.538], [1.876, 9.053, 20.545], [7.119, 10.467, 21.023], [3.619, 1.407, 22.552], [0.112, 4.907, 18.909], [5.315, 3.715, 18.404], [1.947, 3.721, 18.439], [5.37, 2.554, 22.126], [3.856, 2.349, 14.53], [3.619, 9.746, 14.518], [3.624, 9.098, 22.503], [0.046, 0.846, 16.697], [3.603, 7.715, 18.538], [1.872, 6.331, 20.735], [7.122, 6.658, 22.547], [3.586, 7.014, 15.148], [7.12, 5.217, 21.022], [1.871, 3.803, 20.54], [8.9, 4.948, 17.017], [5.374, 3.8, 20.539], [3.62, 10.466, 21.026], [5.329, 5.046, 17.0], [8.87, 9.051, 20.541], [7.176, 6.32, 17.294], [0.122, 6.658, 22.549], [5.369, 1.08, 20.737], [7.121, 1.408, 22.548], [9.044, 1.992, 12.878], [0.105, 6.3, 17.247], [10.39, 10.092, 14.952], [8.87, 2.555, 22.123], [3.622, 3.849, 22.497], [3.646, 4.918, 18.963], [1.873, 7.802, 22.127], [1.871, 1.081, 20.737], [0.12, 1.409, 22.55], [3.623, 6.656, 22.548], [3.578, 10.182, 18.942], [7.216, 6.323, 15.277], [1.932, 5.062, 17.028], [0.121, 10.468, 21.026], [3.621, 5.217, 21.021], [8.91, 8.833, 18.497], [8.995, 6.088, 13.208], [7.069, 0.635, 16.821], [3.627, 6.382, 16.998], [0.232, 2.518, 17.945], [0.176, 10.265, 18.838], [3.62, 2.631, 17.856], [5.372, 7.803, 22.123], [1.871, 2.554, 22.125], [0.12, 9.099, 22.501], [5.313, 8.918, 18.462], [5.5, 7.574, 16.9], [7.133, 7.733, 18.772], [8.871, 1.078, 20.735], [1.879, 8.999, 18.474], [5.369, 9.052, 20.538], [8.573, 10.201, 14.139], [7.142, 4.874, 18.903], [5.372, 6.329, 20.733], [8.895, 10.437, 17.113], [7.118, 9.1, 22.498], [1.786, 10.338, 16.752], [7.121, 3.851, 22.499], [9.729, 2.333, 15.443], [0.118, 3.85, 22.496], [0.121, 5.218, 21.022], [8.872, 7.803, 22.126], [8.872, 6.33, 20.735], [0.143, 7.704, 18.786], [8.897, 3.627, 18.39], [1.692, 8.5, 14.879], [7.21, 9.49, 15.354], [7.075, 10.259, 18.82], [7.81, 4.036, 14.136], [3.61, 0.997, 16.181], [7.085, 8.072, 11.349], [8.918, 7.483, 17.006], [1.721, 7.642, 16.918], [5.618, 7.884, 14.603], [5.321, 9.112, 12.66]]}, "notes_on_the_results": {"known_limit": "Where our DFT code holds a lanthanide's 4f shell in the core, it uses pslibrary's PAW files with an added f projector. That projector was set by agreement with VASP, so a repeat in VASP isn't wholly independent. "}, "run_times": ["melt and quench of 2 cells with the learned potential PET-MAD, 64 runs (154 atoms): 2,703 to 4,880 s each on 4 vCPUs (AMD EPYC).", "r²SCAN relaxation in VASP, 128 runs (154 atoms): 825 to 3,685 s each on 16 vCPUs (AMD EPYC, Intel Xeon).", "HSE06 single point in VASP, 4 runs (154 atoms): 1,452 to 1,565 s each on 16 vCPUs (AMD EPYC)."]}